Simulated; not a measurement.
{"material": "amorphous Ta₇₁Si₂₂Ti₇ oxide", "family": "optical oxide films and glasses", "design": {"base": "Ta", "second": "Si", "second_percent": 22, "third": "Ti", "third_percent": 7, "fourth": null, "fourth_percent": 0}, "nominal_atomic_percent": {"O": 70.19, "Si": 6.56, "Ta": 21.16, "Ti": 2.09}, "method": "One cell of this glass, which learned potentials quenched from the melt and DFT then relaxed. One cell's values scatter about the glass's. Springs kept the hot anions from pairing. So fast a quench leaves more disorder than a real glass has, and the composition may really crystallise or unmix. VASP then calculated the cells in r²SCAN+rVV10 at one k-point, without spin. A cell counts as relaxed if no force is over 0.15 eV/Å. A learned potential proposes how the ions follow a strain or a field, and directions in which it slides are pinned. That can leave one cell's modulus a fifth too high. The moduli are Voigt's averages, an upper bound. Neighbours are counted within 1.32 times the cation's usual distance to its three nearest anions, and their means are over the cations. The mean bond length averages each kind of bond's median. The formation energy is from the elements' crystals and molecules, whose runs had their own cutoff and k-meshes, with no correction. The electrons' responses are plain r²SCAN's. The spectrum is of independent electrons on a finer mesh, with the empty bands raised by HSE06's shift. Tauc's line is fitted where α is 30,000 to 200,000 per cm, and no gap is given where it ends well below the cells' lowest transitions. The index is at 633 nm, from ε∞ in a finite field, with that spectrum's dispersion.", "check_against_measurements": {"summary": "Against measurements on dense films and bulk glasses of oxides and oxynitrides, this method's mean error, and its root-mean-square error in a change, were: density 1% low and 5% (45 cases); Young's modulus 18% low and 21% (29 cases); index 1% high and 3% (34 cases); dielectric constant κ 3% low and 37% (76 cases); Tauc gap 13% low and 23% (31 cases, and 1 with no value). Over amorphous materials of all sorts, they were 1% high and 2% for 50 bond lengths, and 1% high and 13% for 53 coordination numbers. No formation energy or thermal conductivity was compared.", "properties": {"density": {"bar": "met", "least_change_taken_as_resolved": "12%"}, "Young's modulus": {"bar": "missed, with an error in a change of 21% (23% among films), against a bar of 11% and 64% for predicting no change", "least_change_taken_as_resolved": "26%"}, "refractive index": {"bar": "missed, with an error in a change of 4.1% among films, against a bar of 3.5% and 19% for predicting no change", "least_change_taken_as_resolved": "7%"}, "dielectric constant κ": {"bar": "missed, with an error in a change of 37% (45% among films), against a bar of 15% and 90% for predicting no change", "least_change_taken_as_resolved": "57%"}, "Tauc gap": {"bar": "missed, with an error in a change of 23%, against a bar of 9% and 39% for predicting no change", "least_change_taken_as_resolved": "26%"}, "mean bond length": {"bar": "missed, with an error in a change of 2.7% among films, against a bar of 2% and 22% for predicting no change", "least_change_taken_as_resolved": "4%"}, "mean coordination number": {"bar": "missed, with an error in a change of 13% (15% among films), against a bar of 10% and 69% for predicting no change", "least_change_taken_as_resolved": "17%"}}}, "atoms_in_the_cell": {"O": 71, "Si": 6, "Ta": 22, "Ti": 2}, "density_g_per_cm3": 5.794, "youngs_modulus_gpa": 88.043, "mean_coordination": 5.167, "mean_bond_length_angstrom": 1.885, "formation_energy_ev_per_atom": -3.018, "static_dielectric_constant": 13.232, "refractive_index": 1.936, "tauc_gap_ev": 4.759, "bulk_modulus_gpa": 56.609, "shear_modulus_gpa": 35.478, "electronic_dielectric_constant": 3.611, "hse06_gap_between_levels_at_gamma_ev": 4.902, "failures": [], "structure_from_the_learned_potential": {"cubic_cell_side_angstrom": 11.562, "positions_angstrom": {"O": [[4.632, 1.408, 6.445], [3.59, 7.959, 8.87], [0.254, 9.983, 4.116], [0.691, 5.575, 6.237], [7.753, 1.662, 8.911], [1.954, 2.858, 5.974], [9.087, 6.662, 3.735], [4.976, 4.865, 2.719], [10.201, 7.534, 5.725], [0.39, 5.92, 9.053], [10.235, 1.328, 2.35], [3.804, 7.977, 6.137], [2.921, 0.855, 8.167], [8.2, 7.327, 8.932], [0.881, 3.684, 11.065], [10.483, 8.281, 8.451], [8.386, 10.211, 9.397], [4.216, 4.235, 6.399], [8.21, 7.979, 11.38], [0.815, 10.314, 1.549], [9.526, 4.078, 2.649], [5.526, 6.453, 4.954], [9.393, 9.324, 3.794], [9.769, 2.673, 0.118], [0.577, 3.255, 3.289], [1.193, 10.452, 9.209], [11.27, 0.144, 11.041], [4.041, 1.349, 1.81], [5.265, 9.096, 3.897], [9.912, 5.622, 7.279], [2.805, 5.873, 10.442], [3.558, 10.182, 2.137], [8.243, 0.38, 11.378], [2.103, 0.467, 3.713], [5.798, 0.915, 10.923], [2.463, 11.286, 11.457], [5.839, 7.139, 10.081], [10.656, 3.665, 5.334], [2.966, 4.195, 1.342], [6.066, 7.762, 7.481], [0.467, 5.315, 1.579], [10.926, 1.119, 4.828], [2.775, 4.941, 4.287], [7.123, 5.48, 0.993], [9.664, 10.576, 1.434], [0.967, 11.334, 6.748], [2.372, 3.65, 8.587], [3.105, 10.069, 7.467], [4.657, 6.162, 0.53], [8.367, 2.276, 4.519], [5.496, 10.202, 6.209], [1.428, 7.993, 7.318], [5.038, 2.941, 8.674], [1.29, 1.678, 1.351], [5.179, 3.38, 0.484], [7.397, 2.536, 1.523], [7.601, 8.26, 5.34], [6.602, 5.312, 8.326], [6.745, 8.19, 2.029], [5.751, 11.156, 8.697], [2.237, 8.538, 11.174], [9.601, 5.445, 0.547], [7.61, 3.832, 10.382], [10.772, 7.8, 1.896], [4.963, 8.628, 0.361], [7.305, 3.033, 6.88], [10.871, 9.048, 10.905], [5.992, 3.445, 4.619], [11.339, 5.639, 3.966], [8.159, 4.792, 5.249], [6.141, 11.31, 1.865]], "Si": [[2.978, 8.38, 7.42], [7.43, 3.343, 5.309], [9.029, 8.041, 4.663], [6.678, 6.903, 8.669], [1.95, 11.152, 8.006], [4.532, 4.669, 1.197]], "Ta": [[4.718, 4.88, 4.595], [2.521, 0.213, 1.722], [8.378, 3.956, 0.522], [5.699, 8.348, 5.664], [3.728, 7.499, 10.7], [9.261, 8.64, 9.883], [10.763, 9.564, 2.468], [1.143, 4.279, 4.932], [3.464, 2.767, 7.265], [6.613, 7.194, 0.482], [5.798, 1.596, 1.061], [10.064, 2.56, 3.733], [1.261, 3.572, 1.354], [9.921, 0.798, 0.525], [5.347, 9.627, 2.124], [0.771, 11.557, 4.886], [6.771, 3.461, 8.631], [10.4, 5.939, 2.227], [7.211, 0.181, 9.761], [9.896, 5.486, 5.412], [0.967, 10.084, 11.072], [11.399, 6.901, 7.569]], "Ti": [[1.579, 4.732, 9.761], [4.679, 11.361, 7.267]]}}, "structure_relaxed_by_dft": {"cubic_cell_side_angstrom": 11.553, "positions_angstrom": {"O": [[4.631, 1.401, 6.444], [3.598, 7.958, 8.864], [0.253, 9.98, 4.08], [0.659, 5.566, 6.234], [7.694, 1.622, 8.887], [1.948, 2.837, 5.97], [9.094, 6.664, 3.719], [4.96, 4.871, 2.717], [10.222, 7.557, 5.701], [0.348, 5.958, 9.058], [10.221, 1.316, 2.331], [3.814, 7.97, 6.136], [2.889, 0.885, 8.168], [8.216, 7.291, 8.964], [0.87, 3.687, 11.031], [10.459, 8.321, 8.425], [8.371, 10.192, 9.488], [4.205, 4.22, 6.389], [8.206, 7.961, 11.409], [0.823, 10.335, 1.539], [9.526, 4.078, 2.616], [5.552, 6.433, 4.977], [9.378, 9.34, 3.764], [9.805, 2.7, 0.134], [0.561, 3.247, 3.281], [1.209, 10.422, 9.193], [11.247, 0.129, 11.001], [4.054, 1.359, 1.801], [5.239, 9.067, 3.912], [9.876, 5.655, 7.26], [2.801, 5.866, 10.429], [3.557, 10.183, 2.135], [8.17, 0.475, 11.41], [2.115, 0.481, 3.695], [5.727, 0.893, 10.913], [2.471, 11.289, 11.428], [5.84, 7.16, 10.091], [10.644, 3.654, 5.329], [2.961, 4.174, 1.325], [6.089, 7.766, 7.491], [0.487, 5.321, 1.564], [10.927, 1.118, 4.8], [2.771, 4.921, 4.287], [7.114, 5.46, 1.003], [9.644, 10.562, 1.376], [0.988, 11.3, 6.723], [2.356, 3.696, 8.563], [3.119, 10.067, 7.464], [4.645, 6.155, 0.532], [8.369, 2.266, 4.51], [5.528, 10.194, 6.195], [1.431, 7.989, 7.302], [5.009, 2.932, 8.678], [1.278, 1.67, 1.334], [5.202, 3.374, 0.48], [7.403, 2.56, 1.553], [7.611, 8.251, 5.328], [6.574, 5.306, 8.353], [6.739, 8.174, 2.066], [5.708, 11.085, 8.717], [2.247, 8.539, 11.173], [9.596, 5.476, 0.533], [7.611, 3.792, 10.39], [10.812, 7.797, 1.911], [4.968, 8.626, 0.383], [7.297, 3.048, 6.876], [10.896, 8.993, 10.914], [5.984, 3.418, 4.604], [11.338, 5.626, 3.957], [8.167, 4.78, 5.208], [6.146, 11.306, 1.897]], "Si": [[2.981, 8.38, 7.419], [7.427, 3.335, 5.299], [9.039, 8.053, 4.642], [6.684, 6.895, 8.685], [1.954, 11.148, 7.997], [4.528, 4.651, 1.192]], "Ta": [[4.721, 4.866, 4.596], [2.529, 0.222, 1.712], [8.378, 3.954, 0.545], [5.71, 8.32, 5.668], [3.732, 7.493, 10.695], [9.263, 8.615, 9.914], [10.755, 9.573, 2.44], [1.139, 4.264, 4.933], [3.456, 2.754, 7.28], [6.598, 7.186, 0.506], [5.821, 1.581, 1.066], [10.071, 2.554, 3.723], [1.247, 3.567, 1.329], [9.901, 0.804, 0.503], [5.346, 9.619, 2.145], [0.787, 11.543, 4.869], [6.756, 3.447, 8.64], [10.403, 5.938, 2.206], [7.155, 0.16, 9.778], [9.901, 5.487, 5.39], [0.972, 10.084, 11.061], [11.369, 6.933, 7.554]], "Ti": [[1.551, 4.759, 9.743], [4.698, 11.335, 7.246]]}}, "run_times": ["melt and quench on the learned potential PET-MAD-S 1.6 (with VASP's single points, to correct its pressure), 6 runs (97 to 104 atoms): 6,142 to 9,546 s each on 4 vCPUs (AMD EPYC).", "r²SCAN+rVV10 relaxation in VASP, 6 runs (97 to 104 atoms): 328 to 1,654 s each on 16 vCPUs (AMD EPYC, Intel Xeon).", "r²SCAN response to a field in VASP, 4 runs (97 to 104 atoms): 1,615 to 2,633 s each on 16 vCPUs (AMD EPYC, Intel Xeon).", "r²SCAN+rVV10 force constants in VASP, 4 runs (97 to 104 atoms): 680 to 1,069 s each on 16 vCPUs (AMD EPYC, Intel Xeon).", "r²SCAN+rVV10 elastic constants in VASP, 6 runs (97 to 104 atoms): 1,172 to 2,045 s each on 16 vCPUs (AMD EPYC).", "HSE06 levels in VASP, 4 runs (97 to 104 atoms): 212 to 296 s each on 16 vCPUs (AMD EPYC, Intel Xeon).", "r²SCAN optical spectrum in VASP, 4 runs (97 to 104 atoms): 546 to 1,455 s each on 16 vCPUs (AMD EPYC, Intel Xeon)."]}